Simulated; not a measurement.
{"formula": "Er7Au2Te2", "space_group": "C2/m", "property": "Mössbauer parameters", "of": {"nucleus": "197Au"}, "method": {"name": "r²SCAN", "program": "our DFT code", "known_error": "Those of linear gold(I) were 11 to 38% too small, and those of square-planar gold(III) up to 1.9 mm/s off, most of all where the measured one is near zero. These runs use our DFT code's usual PAW data, as the ground state did."}, "notes": ["The hyperfine field rests on the calculated magnetic order, leaves out its orbital and dipolar parts, which can be as large, and isn't given as a value. It has hardly been tested at this nucleus, and may be several times off.", "Spin–orbit coupling is left out, which can move the gradients at and beside Au and Te. In our tests it moved some heavy elements' by next to nothing, and Bi's in Bi₂Se₃ by over half.", "The gradients are those of the magnetic state, whose order, uneven filling of the orbitals or slight distortion can give a site a gradient or an asymmetry that the structure's symmetry forbids.", "The line was fitted to shifts from −1.47 to +2.45 mm/s, so one outside that range may be further off.", "The remaining notes are on the crystal's structure and ground state.", "Er is calculated as trivalent, with its 4f electrons held in the core, so their moment and levels are left out. Its PAW file is pslibrary's, regenerated with an added f projector that was set by agreement with VASP.", "The ground state's values with spin–orbit coupling are our DFT code's without it, plus the changes that VASP finds in r²SCAN, since our DFT code can't add it with our PAW files that hold 4f electrons in the core.", "r²SCAN can give a metal moments that are too large, or that the real one lacks, and can choose the wrong order."], "caution": "The crystal's structure or ground state is in some doubt; see the notes after the results.", "values": {"sites": {"Au1": {"isomer_shift_mm_per_s": null, "quadrupole_splitting_mm_per_s": 2.5, "Vzz_1e21_V_per_m2": 22.6, "asymmetry": 0.51, "Vzz_axis": "along b", "contact_hyperfine_field_T": null}, "Au2": {"isomer_shift_mm_per_s": null, "quadrupole_splitting_mm_per_s": 1.88, "Vzz_1e21_V_per_m2": 17.2, "asymmetry": 0.44, "Vzz_axis": "along b", "contact_hyperfine_field_T": null}}}, "structure": {"cell": {"a": 17.945, "b": 3.992, "c": 17, "beta": 104.33}, "sites": [["Er", "2a", 0, 0, 0], ["Er", "2d", 0, 0.5, 0.5], ["Er", "4i", 0.0011, 0, 0.3335], ["Er", "4i", 0.1745, 0, 0.5286], ["Er", "4i", 0.1902, 0, 0.3201], ["Er", "4i", 0.221, 0, 0.8068], ["Er", "4i", 0.3379, 0, 0.0173], ["Er", "4i", 0.4261, 0, 0.8297], ["Au", "4i", 0.1698, 0, 0.1126], ["Au", "4i", 0.3832, 0, 0.6022], ["Te", "4i", 0.0662, 0, 0.8507], ["Te", "4i", 0.3656, 0, 0.3386]], "relaxed_in": "r²SCAN", "starting_structure": "a calculated one from the Materials Project"}, "ground_state": {"method": "r²SCAN", "program": "our DFT code", "energy_above_hull_meV_per_atom": null, "magnetic_order_without_4f_moments": "ferromagnetic", "kind_of_order_is_decided_in_this_method": false}, "notes_on_the_results": {"notes": ["The parameters are for atoms at rest. Velocities are for the γ ray of 77.3 keV. The splitting has the sign of eQVzz, for the ground level's tabulated quadrupole moment Q of +547 mb (Stone, IAEA, INDC(NDS)-0833, 2021). A site's number counts its element's sites in the structure's order.", "At Au1 the isomer shift comes out as +6.71 mm/s.", "At Au1 the calculation gives a contact hyperfine field of −0.9 T, counted as positive along the crystal's net spin moment.", "At Au2 the isomer shift comes out as +7.08 mm/s.", "At Au2 the calculation gives a contact hyperfine field of +15.2 T, counted as positive along the crystal's net spin moment.", "By Löwdin's projections in our DFT code, Au1's d orbitals hold 9.46 electrons, and dxy + dx²−y² − (dxz + dyz)/2 − dz² is +0.01, with z along the axis of Vzz; Au2's d orbitals hold 9.46 electrons, and dxy + dx²−y² − (dxz + dyz)/2 − dz² is +0.02, with z along the axis of Vzz. These counts move charge from anions to cations, so they compare only between sites with like neighbours, and to about 0.03 electron. A positive imbalance makes Vzz more positive, but uneven p orbitals, which aren't counted, often outweigh it.", "The isomer shift is against a source in Pt, from the density at the nucleus by a straight line that is fitted to the measured shifts of 12 sites. It misses those by nearly a fifth of their range, so the shift isn't given as a value. Any hyperfine field from the 4f moments of Er is left out.", "The remaining notes are on the crystal's structure and ground state.", "The magnetic order is undecided, since the lowest states are too close to rank with confidence.", "We don't give the energy above the hull, which is in doubt."]}, "run_times": {"this_property": ["Our DFT code, r²SCAN single point with electric field gradients (22 atoms, 324 k-points, spin-polarised): 11 min on 16 vCPUs (Intel Xeon).", "Our DFT code, r²SCAN single point with electric field gradients on a coarser k-mesh as a check (22 atoms, 160 k-points, spin-polarised): 6.7 min on 16 vCPUs (Intel Xeon).", "Our DFT code, r²SCAN single point (22 atoms, 320 k-points, spin-polarised): 5.6 min on 16 vCPUs (AMD EPYC).", "Together these used 6.1 vCPU-hours."]}}